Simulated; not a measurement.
{"formula": "RbGeIO6", "space_group": "P312", "property": "band gap", "method": {"name": "HSE06, without phonons or spin–orbit coupling, but for the values that name the coupling", "program": "dft"}, "notes": ["HSE06's band edges were sought on its k-mesh, at points where the ground state's bands lie at or near their edges, and where its own levels pointed to a narrower gap. So a place that symmetry doesn't fix is usually taken from those bands, and is only rough.", "The change that spin–orbit coupling makes to the gap is from HSE06 made self-consistent with it.", "Coordinates of k are in the reciprocal axes of the conventional cell."], "values": {"band_gap_eV": 4.61, "gap_type": "indirect", "valence_top_at": "near k = (0.5, −0.25, 0.43)", "conduction_bottom_at": "Γ", "least_direct_gap_eV": 4.72, "least_direct_gap_at": "Γ", "band_gap_with_spin_orbit_eV": 4.62, "least_direct_gap_with_spin_orbit_eV": 4.72}, "structure": {"cell": {"a": 5.035, "c": 6.434}, "sites": [["Rb", "1a", 0, 0, 0], ["Ge", "1d", "1/3", "2/3", 0.5], ["I", "1f", "2/3", "1/3", 0.5], ["O", "6l", 0.3835, 0.002, 0.6663]], "relaxed_in": "r²SCAN", "starting_structure": "a calculated one from the Materials Project"}, "ground_state": {"method": "r²SCAN", "program": "dft", "energy_above_hull_meV_per_atom": 19, "band_gap_eV": 3.45, "band_gap_with_spin_orbit_eV": 3.45, "magnetic_order": "none"}, "notes_on_the_results": {"on_the_method": {"known_error": "In our tests on crystals other than halides to which it gave 4 to 6 eV, HSE06 missed 14 measured band gaps by 0.4 eV on average, nearly always too narrow, and 28 edges of absorption by as much, either way."}}, "run_times": {"this_property": ["HSE06 single point with band energies, 2 runs (9 atoms): 13 s (48 k-points, bands at 4 k-points) and 16 s (24 k-points, bands at 1 k-point) on 16 vCPUs (AMD EPYC).", "HSE06+SOC single point with band energies (9 atoms, 24 k-points, bands at 1 k-point): 69 s on 16 vCPUs (AMD EPYC).", "Together these used 26 vCPU-minutes."]}}